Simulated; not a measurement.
{"molecule": "Ru(CO)(PMe3)", "what": "The cross section and rate for the ionisation of carbonyl(trimethylphosphine)ruthenium by electrons, with its polarisability, in the gas", "formula": "C4H9OPRu", "ligands": {"CO": "carbonyl", "PMe3": "trimethylphosphine"}, "about": "Each species is calculated as one molecule in vacuum, in its lowest form found. Molecules are chosen to fill series, and some have never been made.", "series": ["The ions of M(CO)(PMe3), in the gas", "The ions of Ru(CO)L (L neutral), in the gas", "The ions of Ru(CO)ₙ(PMe3), in the gas"], "method": {"structure": "The lowest form found of the neutral, a singlet, from starts that the learned potential OrbMol-v2 proposed. It was relaxed in ωB97X-D3(BJ), in PySCF.", "cross_section": "The binary-encounter-Bethe (BEB) model of Kim and Rudd (Phys. Rev. A 50, 3954), a formula with no fitted constant, on the binding and kinetic energies of Hartree–Fock orbitals from PySCF 2.15.1. Those are in def2-TZVP. The level with the largest share (96%) of the orbital that ωB97X-D3(BJ)'s ion lacks is moved to ωB97M-V's vertical ionisation energy, as is any that lies above that, and the others keep Hartree–Fock's energies, which are often too deep. The rates depend strongly on those levels, so they're rougher than the peak. It's the total over all the ions that a collision gives, but leaves out excitation followed by autoionisation. Orbitals of like energies are listed together. Atoms beyond Ne have that basis uncontracted, and SBKJC core potentials, after Huo and Kim (Chem. Phys. Lett. 319, 576). Ionisation from those cores is left out.", "on_G₀W₀'s_levels": "The same sum, on ωB97X-D3(BJ)'s orbitals in that basis, with their binding energies from PySCF's G₀W₀ (density-fitted, by analytic continuation), and with no level moved. Each estimates a band of the photoelectron spectrum, without spin–orbit coupling, though beyond about 20 eV a real band often breaks up into satellites. Levels that DFT puts deeper than 40 eV only keep DFT's energies, and are marked so. A level's make-up is Löwdin's, in the free atoms' orbitals.", "dipole_and_polarisability": "ωB97M-V without its VV10 term, in PySCF, with all electrons in x2c-TZVPPall and diffuse functions. The polarisability is the electronic part alone, from the dipole in small static fields."}, "checks_against_measurements": ["On 1 measured peak cross section of a transition metal's compound, BEB on Hartree–Fock's levels is off by 0.30 Å² (2.0%), but that is too few to judge. BEB on G₀W₀'s levels is off by 9.7%.", "The rates, and the cross sections away from the peak, aren't checked.", "On 23 measured first photoelectron bands of transition metals' compounds (mostly closed shells), G₀W₀ is off by a mean of 0.25 eV (2.6%) and at most 0.7 eV, which passes the limit of 5% that was set beforehand. Their deeper levels aren't checked.", "On 16 measured polarisabilities (of hydrides, halides, three metallocenes and OsO4), ωB97M-V is off by a mean of 0.31 Å³ (3.6%), which passes the limit of 6% that was set beforehand, as do its trends. It had no case like this one, so this counts as unchecked."], "doubts": ["Some of these results are doubtful; see the notes after them."], "vertical_ionisation_energy_eV": {"ωB97M-V": 5.93, "PBE0-D3(BJ)": 5.96, "r²SCAN-D4": 6.04, "B2GP-PLYP-D3(BJ)": 6.36, "CCSD(T)": 6.29}, "Hartree–Fock_orbitals_[binding_eV,kinetic_eV,electrons]": [[6.9, 52.3, 2, "moved to the ionisation energy"], [8.2, 59.3, 4], [9.3, 58.7, 2], [11.1, 34.3, 2], [12.9, 29.6, 4], [14.7, 28.2, 2], [15.0, 30.4, 2], [15.0, 37.7, 2], [15.4, 32.4, 2], [15.6, 49.1, 4], [16.1, 24.2, 2], [16.2, 29.5, 2], [16.6, 27.9, 2], [19.7, 35.3, 2], [20.2, 54.3, 2], [25.6, 33.5, 4], [28.1, 24.9, 2], [38.5, 76.0, 2], [57.5, 59.1, 6], [84.7, 36.8, 2], [306.0, 436.0, 8], [559.7, 794.4, 2]], "BEB_cross_section_Å²": {"8 eV": 0.657, "10 eV": 1.8, "12 eV": 3.11, "15 eV": 5.24, "20 eV": 9.81, "30 eV": 16.4, "50 eV": 21.6, "70 eV": 22.6, "100 eV": 22.0, "200 eV": 17.5, "500 eV": 10.3, "1000 eV": 6.25}, "its_peak": {"eV": 72, "Å²": 22.6}, "BEB_rate_coefficient_for_Maxwellian_electrons_m³_per_s": {"kT = 2 eV": {"value": 2.1e-15, "with_the_methods'_highest_and_lowest_ionisation_energies": [1.8e-15, 2.1e-15]}, "kT = 3 eV": {"value": 9.9e-15, "with_the_methods'_highest_and_lowest_ionisation_energies": [8.8e-15, 9.9e-15]}, "kT = 5 eV": {"value": 4.3e-14, "with_the_methods'_highest_and_lowest_ionisation_energies": [4.1e-14, 4.3e-14]}, "kT = 10 eV": {"value": 1.8e-13, "with_the_methods'_highest_and_lowest_ionisation_energies": [1.7e-13, 1.8e-13]}}, "on_G₀W₀'s_levels": {"G₀W₀_levels_[binding_eV,kinetic_eV,electrons,make-up]": [[5.8, 51.9, 2, "76% Ru 4d"], [6.7, 58.8, 2, "90% Ru 4d"], [7.3, 60.5, 2, "76% Ru 4d"], [8.1, 59.1, 2, "74% Ru 4d"], [10.4, 35.5, 2, "38% P 3p, 27% Ru 4d"], [12.0, 30.1, 4, "58% C 2p"], [13.7, 30.5, 2, "56% C 2p, 36% H 1s"], [13.7, 44.0, 2, "40% C 2p, 36% O 2p"], [13.7, 57.1, 2, "35% O 2p, 23% C 2p"], [13.9, 37.8, 4, "46% C 2p, 28% O 2p"], [14.4, 29.4, 2, "57% C 2p, 31% H 1s"], [15.0, 28.1, 2, "52% C 2p, 23% H 1s"], [15.1, 24.4, 2, "58% C 2p, 31% H 1s"], [15.4, 25.2, 2, "54% C 2p, 27% H 1s"], [17.1, 64.5, 2, "39% O 2p, 25% C 2s"], [18.0, 25.0, 2, "36% C 2p, 26% P 3s"], [22.5, 34.3, 4, "52% C 2s, 36% H 1s"], [24.4, 24.5, 2, "41% C 2s, 23% H 1s"], [32.2, 77.0, 2, "58% O 2s"], [50.0, 60.0, 2, "100% Ru 4p", "DFT's"], [51.3, 59.4, 4, "98% Ru 4p", "DFT's"], [74.2, 37.2, 2, "96% Ru 4s", "DFT's"], [279.9, 435.4, 8, "99% C 1s", "DFT's"], [523.1, 793.7, 2, "100% O 1s", "DFT's"]], "BEB_cross_section_Å²": {"8 eV": 1.14, "10 eV": 2.79, "12 eV": 4.42, "15 eV": 7.32, "20 eV": 12.9, "30 eV": 20.2, "50 eV": 25.6, "70 eV": 26.5, "100 eV": 25.4, "200 eV": 20.0, "500 eV": 11.6, "1000 eV": 7.04}, "its_peak": {"eV": 68, "Å²": 26.5}, "BEB_rate_coefficient_for_Maxwellian_electrons_m³_per_s": {"kT = 2 eV": 3.2e-15, "kT = 3 eV": 1.4e-14, "kT = 5 eV": 5.8e-14, "kT = 10 eV": 2.3e-13}, "agreement": "Its first level, at 5.80 eV, is 2% below ωB97M-V's vertical ionisation energy without its spin–orbit shift. Its peak is 17% above that on Hartree–Fock's levels, and its rate at kT = 3 eV is 43% above theirs."}, "in_ωB97M-V": {"dipole_moment_D": 4.33, "mean_polarisability_Å³": 19.3}, "atoms_in_ωB97X-D3(BJ)_Å": "Ru 0.000 0.000 0.000; C 0.766 1.192 1.049; O 1.316 1.971 1.727; C 2.821 1.081 -1.569; P 1.979 -0.330 -0.782; C 3.256 -0.918 0.377; C 2.029 -1.599 -2.097; H 2.930 1.884 -0.826; H 2.200 1.460 -2.392; H 3.815 0.799 -1.951; H 3.377 -0.171 1.175; H 4.222 -1.074 -0.128; H 2.921 -1.857 0.838; H 1.658 -2.557 -1.701; H 1.384 -1.291 -2.934; H 3.054 -1.743 -2.473", "notes_on_the_results": {"doubts": ["ωB97M-V is 0.35 eV from CCSD(T) for the vertical ionisation energy, so the main value is unsure.", "The triplet of Ru(CO)(PMe3) lies too close to its singlet to be sure of its spin."]}, "run_times": ["ωB97X-D3(BJ) relaxations of a neutral species, with its vibrations, and its single points in four functionals and with spin–orbit coupling, and its ions at that structure, its Hartree–Fock orbitals and its dipole in small fields, in PySCF (16 atoms): 2,292 s on 8 vCPUs (AMD EPYC).", "a repeat of a neutral's Hartree–Fock orbitals, in PySCF (16 atoms): 17 s on 16 vCPUs (AMD EPYC).", "ωB97X-D3(BJ) single points of a neutral and its cation, with the neutral's Hartree–Fock orbitals and G0W0 levels, in PySCF (16 atoms): 164 s on 8 vCPUs (AMD EPYC)."]}